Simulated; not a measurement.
{"material": "SrSnO₃/YInO₃ on SrSnO₃(001)", "family": "junctions of perovskite oxides", "design": {"substrate": "SrSnO3", "face": "001", "first": "SrSnO3", "second": "YInO3"}, "junction": "SrSnO₃/YInO₃ on SrSnO₃(001)", "structure": "perovskite", "substrate": "SrSnO₃", "face": "(001)", "method": {"program": "dft", "version": "0.2.0 for most permittivities and relaxations of superlattices", "settings": "PAW at 520 eV. Each layer is relaxed in r²SCAN as a strained bulk crystal. Its band edges are those of a dielectric-dependent hybrid, which is PBE0 with its share of exact exchange set once to the inverse of the layer's electronic permittivity in r²SCAN. r²SCAN adds the shifts from a finer k-mesh and from spin–orbit coupling. The potentials at the atoms of an r²SCAN superlattice line up the two layers, whose middles are held while the interfaces relax, and the barriers are the mean of its two interfaces'."}, "check_against_measurements": {"summary": "The barrier for holes was compared with five measured junctions (Schafranek et al., 2011; Treske et al., 2015; Baniecki et al., 2017; Kim et al., 2019; Hoffmann et al., 2026), which are too few for a verdict. Two of the five are photoemission values that their authors think 0.3 and 0.4 eV too small, and two more junctions were left out since laboratories disagree. Its mean error was 0.58 eV in a value, more than the measured values' mean size of 0.34 eV, and 0.43 eV in a change between two junctions, which beats predicting no change (0.73 eV) only through one of the five. Two barriers calculated as 1.1 eV were measured as 0.16 and 0.30 eV, and one calculated as −0.54 eV as 0.15 eV. HSE06, which hadn't been chosen beforehand, did better on the same five, with 0.37 eV in a value and 0.16 eV in a change. The barrier for electrons did worse than predicting no change, with a mean error of 1.2 eV on six junctions, whose values were derived from valence offsets and gaps, or from tunnelling fits that their authors call underestimates (Kim et al., 2017 and 2019; Cho et al., 2021). Alloys and the gaps are unchecked.", "properties": {"barrier for holes": {"bar": "missed, with too few cases, an error in a change of 0.43 eV, against a bar of 0.35 and 0.73 for predicting no change, and an error in a value of 0.58 eV, against a bar of 0.17", "least_change_taken_as_resolved": "0.75 eV"}}, "failed": {"barrier for electrons": "an error in a change of 0.83 eV, against a bar of 0.13 and 0.27 for predicting no change"}}, "warnings": "An alloy is one small ordered cell, the interfaces are undoped, and the atoms don't vibrate. Whether a layer could be grown, or would relax its strain, separate or take another structure, is untested. Each bulk layer keeps a centre of inversion, so a ferroelectric is calculated unpolarised. The superlattice's free planes can polarise. In five junctions with a titanate, barring their moves in the plane changed the r²SCAN line-up by up to 0.05 eV. Relaxed in the DFT code's r²SCAN, eleven alloys' lattice constants lay from 0.1% below to 0.8% above the interpolated ones, so an alloy's strains can be out by that much. Two B cations in equal amounts are in rock-salt order, whose gap may be far from a random alloy's. The layers share an AO plane at one interface and a BO₂ plane at the other, and the barriers are the mean of the two. Those planes leave no charge even where the cations' valences differ, so any electron gas is left out.", "definitions": "The barrier for electrons is the second layer's conduction edge less the first's, and that for holes is the first's valence edge less the second's. Of the four methods, the last is the result, and the only one that the check against measurements speaks of. The substrate only sets the lattice in the plane. Strain is positive under tension, against a lattice that in an alloy is interpolated linearly between calculated ones.", "barriers_from_the_first_layer_into_the_second_eV": {"r²SCAN": {"electrons": 1.252, "holes": -0.557}, "HSE06": {"electrons": 1.318, "holes": -0.698}, "dielectric-dependent hybrid": {"electrons": 1.272, "holes": -0.8}, "that hybrid with spin–orbit coupling": {"electrons": 1.269, "holes": -0.803}}, "calculated_alignment": "staggered (type II)", "layers": [{"material": "SrSnO₃", "is_an_ordered_model_of_an_alloy": false, "strains_along_the_cell_vectors_in_the_plane_percent": [0.0, 0.0], "principal_strains_in_the_plane_percent": [0.0, 0.0], "strain_along_the_growth_percent": -0.06, "mean_bonds_A": {"Sn–O": 2.06}, "mean_B_O_B_angles_degrees": {"in the plane": 158.3, "across the plane": 158.1}, "electronic_permittivity_r2scan": 3.98, "share_of_exact_exchange": 0.251, "orbitals_of_the_edges_r2scan": {"valence": {"O 2p": 0.992, "Sr 4p": 0.006}, "conduction": {"O 2s": 0.236, "O 2p": 0.208, "Sn 5s": 0.456, "Sr 4s": 0.007, "Sr 5s": 0.092}}, "gap_eV": {"r²SCAN": 2.631, "HSE06": 3.542, "dielectric-dependent hybrid": 4.276, "that hybrid with spin–orbit coupling": 4.281}, "structure_before_relaxing_A": {"symbols": ["O", "O", "O", "O", "O", "O", "O", "O", "O", "O", "O", "O", "Sn", "Sn", "Sn", "Sn", "Sr", "Sr", "Sr", "Sr"], "cell": [[5.723, 0.0, 0.0], [0.0, 5.723, 0.0], [0.0, 0.0, 8.094]], "positions": [[1.287675, 1.573825, -0.202339], [4.149175, 1.287675, 0.202339], [1.573825, 4.435325, -0.202339], [4.435325, 4.149175, 0.202339], [0.286166, 0.0, 2.0235], [2.575334, 2.8615, 2.0235], [1.287675, 1.573825, 4.249339], [4.149175, 1.287675, 3.844661], [1.573825, 4.435325, 4.249339], [4.435325, 4.149175, 3.844661], [-0.286166, 0.0, 6.0705], [3.147666, 2.8615, 6.0705], [0.0, 0.0, 0.0], [2.8615, 2.8615, 0.0], [0.0, 0.0, 4.047], [2.8615, 2.8615, 4.047], [2.8615, 0.0, 2.0235], [0.0, 2.8615, 2.0235], [2.8615, 0.0, 6.0705], [0.0, 2.8615, 6.0705]]}, "structure_after_relaxing_A": {"symbols": ["O", "O", "O", "O", "O", "O", "O", "O", "O", "O", "O", "O", "Sn", "Sn", "Sn", "Sn", "Sr", "Sr", "Sr", "Sr"], "cell": [[5.723, 0.0, 0.0], [0.0, 5.723, 0.0], [0.0, 0.0, 8.089537]], "positions": [[1.243903, 1.615774, 7.803698], [4.105403, 1.245726, 0.285839], [1.617597, 4.477274, 7.803698], [4.479097, 4.107226, 0.285839], [0.38416, 0.076092, 2.022384], [2.47734, 2.937592, 2.022384], [1.243903, 1.615774, 4.330608], [4.105403, 1.245726, 3.758929], [1.617597, 4.477274, 4.330608], [4.479097, 4.107226, 3.758929], [5.33884, -0.076092, 6.067153], [3.24566, 2.785408, 6.067153], [0.0, 0.0, -0.0], [2.8615, 2.8615, -0.0], [-0.0, 0.0, 4.044769], [2.8615, 2.8615, 4.044769], [2.892675, -0.151391, 2.022384], [-0.031175, 2.710109, 2.022384], [2.830325, 0.151391, 6.067153], [0.031175, 3.012891, 6.067153]]}}, {"material": "YInO₃", "is_an_ordered_model_of_an_alloy": false, "strains_along_the_cell_vectors_in_the_plane_percent": [0.83, 0.83], "principal_strains_in_the_plane_percent": [0.83, 0.83], "strain_along_the_growth_percent": -0.49, "mean_bonds_A": {"In–O": 2.171}, "mean_B_O_B_angles_degrees": {"in the plane": 138.9, "across the plane": 131.4}, "electronic_permittivity_r2scan": 4.25, "share_of_exact_exchange": 0.235, "orbitals_of_the_edges_r2scan": {"valence": {"O 2p": 0.947, "In 4d": 0.05}, "conduction": {"O 2s": 0.264, "O 2p": 0.138, "In 5s": 0.339, "Y 4s": 0.01, "Y 5s": 0.247}}, "gap_eV": {"r²SCAN": 3.325, "HSE06": 4.163, "dielectric-dependent hybrid": 4.748, "that hybrid with spin–orbit coupling": 4.747}, "structure_before_relaxing_A": {"symbols": ["O", "O", "O", "O", "O", "O", "O", "O", "O", "O", "O", "O", "In", "In", "In", "In", "Y", "Y", "Y", "Y"], "cell": [[5.723, 0.0, 0.0], [0.0, 5.723, 0.0], [0.0, 0.0, 7.987382]], "positions": [[1.287675, 1.573825, -0.199686], [4.149175, 1.287675, 0.199686], [1.573825, 4.435325, -0.199686], [4.435325, 4.149175, 0.199686], [0.286147, 0.0, 1.996845], [2.575353, 2.8615, 1.996845], [1.287675, 1.573825, 4.193377], [4.149175, 1.287675, 3.794004], [1.573825, 4.435325, 4.193377], [4.435325, 4.149175, 3.794004], [-0.286147, 0.0, 5.990536], [3.147647, 2.8615, 5.990536], [0.0, 0.0, 0.0], [2.8615, 2.8615, 0.0], [0.0, 0.0, 3.993691], [2.8615, 2.8615, 3.993691], [2.8615, 0.0, 1.996845], [0.0, 2.8615, 1.996845], [2.8615, 0.0, 5.990536], [0.0, 2.8615, 5.990536]]}, "structure_after_relaxing_A": {"symbols": ["O", "O", "O", "O", "O", "O", "O", "O", "O", "O", "O", "O", "In", "In", "In", "In", "Y", "Y", "Y", "Y"], "cell": [[5.723, 0.0, 0.0], [0.0, 5.723, 0.0], [0.0, 0.0, 7.987329]], "positions": [[1.07262, 1.788358, 7.42285], [3.93412, 1.073142, 0.564479], [1.78888, 4.649858, 7.42285], [4.65038, 3.934642, 0.564479], [0.808041, 0.400852, 1.996832], [2.053459, 3.262352, 1.996832], [1.07262, 1.788358, 4.558144], [3.93412, 1.073142, 3.429186], [1.78888, 4.649858, 4.558144], [4.65038, 3.934642, 3.429186], [4.914959, -0.400852, 5.990497], [3.669541, 2.460648, 5.990497], [-0.0, 0.0, 0.0], [2.8615, 2.8615, 0.0], [0.0, 0.0, 3.993665], [2.8615, 2.8615, 3.993665], [2.943198, -0.328407, 1.996832], [-0.081698, 2.533093, 1.996832], [2.779802, 0.328407, 5.990497], [0.081698, 3.189907, 5.990497]]}}], "superlattice": {"thicknesses_A": {"SrSnO₃": 22.2, "YInO₃": 26.0}, "atoms_held": [1, 3, 6, 8, 11, 14, 17, 20, 23, 26, 29, 31, 34, 36, 39, 42, 45, 48, 51, 53, 56, 59, 63, 66, 70, 73, 76, 79, 82, 85, 89, 92, 95, 98, 102, 105, 108, 111, 115, 118], "structure_before_relaxing_A": {"symbols": ["O", "O", "O", "O", "O", "O", "O", "O", "O", "O", "O", "O", "O", "O", "O", "O", "O", "O", "O", "O", "O", "O", "O", "O", "O", "O", "O", "O", "O", "O", "O", "O", "O", "Sn", "Sn", "Sn", "Sn", "Sn", "Sn", "Sn", "Sn", "Sn", "Sn", "Sn", "Sr", "Sr", "Sr", "Sr", "Sr", "Sr", "Sr", "Sr", "Sr", "Sr", "Sr", "O", "O", "O", "O", "O", "O", "O", "O", "O", "O", "O", "O", "O", "O", "O", "O", "O", "O", "O", "O", "O", "O", "O", "O", "O", "O", "O", "O", "O", "O", "O", "O", "O", "O", "O", "O", "O", "O", "O", "In", "In", "In", "In", "In", "In", "In", "In", "In", "In", "In", "In", "In", "Y", "Y", "Y", "Y", "Y", "Y", "Y", "Y", "Y", "Y", "Y", "Y", "Y"], "cell": [[5.723, 0.0, 0.0], [0.0, 5.723, 0.0], [0.0, 0.0, 48.205046]], "positions": [[1.243903, 1.615774, 47.919207], [1.243903, 1.615774, 7.803698], [1.243903, 1.615774, 15.893235], [4.105403, 1.245726, 8.375376], [4.105403, 1.245726, 16.464913], [1.617597, 4.477274, 47.919207], [1.617597, 4.477274, 7.803698], [1.617597, 4.477274, 15.893235], [4.479097, 4.107226, 8.375376], [4.479097, 4.107226, 16.464913], [0.38416, 0.076092, 2.022384], [0.38416, 0.076092, 10.111921], [0.38416, 0.076092, 18.201458], [2.47734, 2.937592, 2.022384], [2.47734, 2.937592, 10.111921], [2.47734, 2.937592, 18.201458], [1.243903, 1.615774, 4.330608], [1.243903, 1.615774, 12.420145], [1.243903, 1.615774, 20.509682], [4.105403, 1.245726, 3.758929], [4.105403, 1.245726, 11.848466], [4.105403, 1.245726, 19.938003], [1.617597, 4.477274, 4.330608], [1.617597, 4.477274, 12.420145], [1.617597, 4.477274, 20.509682], [4.479097, 4.107226, 3.758929], [4.479097, 4.107226, 11.848466], [4.479097, 4.107226, 19.938003], [5.33884, 5.646908, 6.067153], [5.33884, 5.646908, 14.15669], [3.24566, 2.785408, 6.067153], [3.24566, 2.785408, 14.15669], [3.24566, 2.785408, 22.246227], [0.0, -0.0, -0.0], [0.0, -0.0, 8.089537], [0.0, -0.0, 16.179074], [2.8615, 2.8615, 8.089537], [2.8615, 2.8615, 16.179074], [0.0, -0.0, 4.044769], [0.0, -0.0, 12.134306], [0.0, -0.0, 20.223843], [2.8615, 2.8615, 4.044769], [2.8615, 2.8615, 12.134306], [2.8615, 2.8615, 20.223843], [2.892675, 5.571609, 2.022384], [2.892675, 5.571609, 10.111921], [2.892675, 5.571609, 18.201458], [5.691825, 2.710109, 2.022384], [5.691825, 2.710109, 10.111921], [5.691825, 2.710109, 18.201458], [2.830325, 0.151391, 6.067153], [2.830325, 0.151391, 14.15669], [0.031175, 3.012891, 6.067153], [0.031175, 3.012891, 14.15669], [0.031175, 3.012891, 22.246227], [1.07262, 1.788358, 23.67858], [1.07262, 1.788358, 31.665909], [1.07262, 1.788358, 39.653238], [3.93412, 1.073142, 24.807538], [3.93412, 1.073142, 32.794867], [3.93412, 1.073142, 40.782196], [3.93412, 1.073142, 0.564479], [1.78888, 4.649858, 23.67858], [1.78888, 4.649858, 31.665909], [1.78888, 4.649858, 39.653238], [4.65038, 3.934642, 24.807538], [4.65038, 3.934642, 32.794867], [4.65038, 3.934642, 40.782196], [4.65038, 3.934642, 0.564479], [0.808041, 0.400852, 26.239891], [0.808041, 0.400852, 34.22722], [0.808041, 0.400852, 42.214549], [2.053459, 3.262352, 26.239891], [2.053459, 3.262352, 34.22722], [2.053459, 3.262352, 42.214549], [1.07262, 1.788358, 28.801203], [1.07262, 1.788358, 36.788532], [1.07262, 1.788358, 44.775861], [3.93412, 1.073142, 27.672245], [3.93412, 1.073142, 35.659574], [3.93412, 1.073142, 43.646903], [1.78888, 4.649858, 28.801203], [1.78888, 4.649858, 36.788532], [1.78888, 4.649858, 44.775861], [4.65038, 3.934642, 27.672245], [4.65038, 3.934642, 35.659574], [4.65038, 3.934642, 43.646903], [4.914959, 5.322148, 22.246227], [4.914959, 5.322148, 30.233556], [4.914959, 5.322148, 38.220885], [4.914959, 5.322148, 46.208214], [3.669541, 2.460648, 30.233556], [3.669541, 2.460648, 38.220885], [3.669541, 2.460648, 46.208214], [0.0, 0.0, 24.243059], [0.0, 0.0, 32.230388], [0.0, 0.0, 40.217717], [2.8615, 2.8615, 24.243059], [2.8615, 2.8615, 32.230388], [2.8615, 2.8615, 40.217717], [2.8615, 2.8615, -0.0], [0.0, 0.0, 28.236724], [0.0, 0.0, 36.224053], [0.0, 0.0, 44.211382], [2.8615, 2.8615, 28.236724], [2.8615, 2.8615, 36.224053], [2.8615, 2.8615, 44.211382], [2.943198, 5.394593, 26.239891], [2.943198, 5.394593, 34.22722], [2.943198, 5.394593, 42.214549], [5.641302, 2.533093, 26.239891], [5.641302, 2.533093, 34.22722], [5.641302, 2.533093, 42.214549], [2.779802, 0.328407, 22.246227], [2.779802, 0.328407, 30.233556], [2.779802, 0.328407, 38.220885], [2.779802, 0.328407, 46.208214], [0.081698, 3.189907, 30.233556], [0.081698, 3.189907, 38.220885], [0.081698, 3.189907, 46.208214]]}, "structure_after_relaxing_A": {"symbols": ["O", "O", "O", "O", "O", "O", "O", "O", "O", "O", "O", "O", "O", "O", "O", "O", "O", "O", "O", "O", "O", "O", "O", "O", "O", "O", "O", "O", "O", "O", "O", "O", "O", "Sn", "Sn", "Sn", "Sn", "Sn", "Sn", "Sn", "Sn", "Sn", "Sn", "Sn", "Sr", "Sr", "Sr", "Sr", "Sr", "Sr", "Sr", "Sr", "Sr", "Sr", "Sr", "O", "O", "O", "O", "O", "O", "O", "O", "O", "O", "O", "O", "O", "O", "O", "O", "O", "O", "O", "O", "O", "O", "O", "O", "O", "O", "O", "O", "O", "O", "O", "O", "O", "O", "O", "O", "O", "O", "O", "In", "In", "In", "In", "In", "In", "In", "In", "In", "In", "In", "In", "In", "Y", "Y", "Y", "Y", "Y", "Y", "Y", "Y", "Y", "Y", "Y", "Y", "Y"], "cell": [[5.723, 0.0, 0.0], [0.0, 5.723, 0.0], [0.0, 0.0, 48.205046]], "positions": [[1.090921, 1.631093, 47.691053], [1.243903, 1.615774, 7.803698], [1.25146, 1.607052, 15.891019], [4.105403, 1.245726, 8.375376], [4.113066, 1.253581, 16.46219], [1.64138, 4.563008, 47.624016], [1.617597, 4.477274, 7.803698], [1.609268, 4.465881, 15.872532], [4.479097, 4.107226, 8.375376], [4.471432, 4.110452, 16.455755], [0.400361, 0.08705, 1.992827], [0.38416, 0.076092, 10.111921], [0.425377, 0.072453, 18.202385], [2.449435, 2.971421, 2.051902], [2.47734, 2.937592, 10.111921], [2.436796, 2.977002, 18.209323], [1.253573, 1.588373, 4.344776], [1.243903, 1.615774, 12.420145], [1.293491, 1.585061, 20.574057], [4.113812, 1.23579, 3.761271], [4.105403, 1.245726, 11.848466], [4.100667, 1.237753, 19.815015], [1.608251, 4.463622, 4.360637], [1.617597, 4.477274, 12.420145], [1.723949, 4.580933, 20.648799], [4.485091, 4.097803, 3.764629], [4.479097, 4.107226, 11.848466], [4.544016, 4.077975, 19.82513], [5.333454, 5.643944, 6.070394], [5.33884, 5.646908, 14.15669], [3.247394, 2.778893, 6.067146], [3.24566, 2.785408, 14.15669], [3.403522, 2.571006, 22.14564], [-0.062145, -0.027228, -0.040106], [0.0, 0.0, 8.089537], [0.004389, -0.007586, 16.180516], [2.8615, 2.8615, 8.089537], [2.857343, 2.862634, 16.178394], [0.003217, -0.015585, 4.044823], [0.0, 0.0, 12.134306], [-0.026635, 0.008854, 20.225765], [2.858516, 2.850022, 4.046336], [2.8615, 2.8615, 12.134306], [2.90968, 2.892184, 20.211413], [2.871936, 5.530341, 2.091988], [2.892675, 5.571609, 10.111921], [2.897807, 5.565948, 18.17712], [5.711333, 2.659982, 2.068718], [5.691825, 2.710109, 10.111921], [5.687208, 2.67544, 18.152104], [2.830817, 0.148249, 6.076982], [2.830325, 0.151391, 14.15669], [0.031094, 3.007011, 6.07032], [0.031175, 3.012891, 14.15669], [0.061326, 3.093295, 22.249768], [1.299132, 1.615911, 23.646271], [1.07262, 1.788358, 31.665909], [1.047698, 1.808345, 39.669232], [4.086418, 1.142106, 24.786683], [3.93412, 1.073142, 32.794867], [3.910569, 1.073161, 40.750301], [3.904477, 0.953635, 0.23662], [1.970716, 4.718118, 23.771727], [1.78888, 4.649858, 31.665909], [1.756184, 4.637692, 39.628207], [4.726571, 3.93133, 24.741952], [4.65038, 3.934642, 32.794867], [4.606168, 3.978303, 40.848393], [4.752741, 3.88455, 0.226064], [0.84681, 0.409051, 26.267612], [0.808041, 0.400852, 34.22722], [0.839408, 0.422379, 42.195044], [2.050442, 3.280536, 26.233824], [2.053459, 3.262352, 34.22722], [2.064898, 3.271094, 42.219876], [1.045265, 1.804318, 28.787618], [1.07262, 1.788358, 36.788532], [1.143787, 1.778686, 44.849059], [3.93297, 1.100205, 27.633773], [3.93412, 1.073142, 35.659574], [4.042706, 1.127622, 43.581022], [1.731732, 4.623068, 28.857401], [1.78888, 4.649858, 36.788532], [1.941982, 4.740109, 44.686755], [4.594713, 3.984449, 27.608219], [4.65038, 3.934642, 35.659574], [4.768815, 3.898216, 43.750424], [5.039139, 5.590942, 22.167574], [4.896148, 5.324092, 30.231544], [4.914959, 5.322148, 38.220885], [5.007542, 5.385734, 46.187216], [3.663253, 2.463544, 30.222262], [3.669541, 2.460648, 38.220885], [3.621574, 2.486573, 46.174131], [0.103558, -0.025658, 24.254437], [0.0, 0.0, 32.230388], [-0.007446, 0.007729, 40.215475], [2.883162, 2.862407, 24.26108], [2.8615, 2.8615, 32.230388], [2.851522, 2.872498, 40.217712], [2.901836, 2.864337, -0.019835], [-0.01088, 0.003174, 28.232407], [0.0, 0.0, 36.224053], [0.078155, 0.007959, 44.189534], [2.844096, 2.878983, 28.227729], [2.8615, 2.8615, 36.224053], [2.882643, 2.868571, 44.187727], [2.980915, 5.417631, 26.152767], [2.943198, 5.394593, 34.22722], [2.96214, 5.414378, 42.240838], [5.627528, 2.525835, 26.262624], [5.641302, 2.533093, 34.22722], [5.636077, 2.537951, 42.211089], [2.776761, 0.359913, 22.232005], [2.768193, 0.329053, 30.229019], [2.779802, 0.328407, 38.220885], [2.783918, 0.350777, 46.25734], [0.089958, 3.199842, 30.243376], [0.081698, 3.189907, 38.220885], [0.029097, 3.161635, 46.22943]]}}, "run_times": ["r²SCAN relaxation of a strained layer in the DFT code, 4 runs (20 atoms): 24 to 74 s each on 16 vCPUs (AMD EPYC, Intel Xeon).", "r²SCAN bands and permittivity of a strained layer in the DFT code, 2 runs (20 atoms): 63 to 195 s each on 16 vCPUs (AMD EPYC, Intel Xeon).", "r²SCAN, HSE06, dielectric-dependent hybrid and spin–orbit levels of a strained layer in the DFT code, 2 runs (20 atoms): 137 to 184 s each on 16 vCPUs (Intel Xeon).", "r²SCAN relaxation of the superlattice (120 atoms): 172 s on 16 vCPUs (AMD EPYC)."]}